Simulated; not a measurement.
{"formula": "SrPd4CuSb2", "space_group": "R-3m", "property": "relaxed structure and formation energy", "method": {"name": "r²SCAN", "program": "dft", "known_error": "On compounds other than oxides and halides in our tests, it missed measured formation enthalpies by 0.06 eV per atom and volumes by 1.6% on average. Its competing phases and elements may have used any of our builds. Put on one zero, their energies agreed within 0.13 meV per atom in nine of ten, but about one magnetic run in fifty ended in another state."}, "notes": ["A learned potential took the relaxation's first steps, and DFT finished it. No distortion of lower symmetry was looked for, except any that an order of spins or orbitals brings, so the crystal may be unstable against one.", "The values with spin–orbit coupling rest on a further run, with no atom moved. All the others leave it out.", "The hull is built from a list of measured and predicted phases of these elements, in the same method. Most of those were relaxed by a learned potential and then loosely by DFT, which in a few left the potential's cell as it was.", "In our tests the cohesive energies of 22 transition metals missed by 0.4 eV per atom on average, and a compound carries its elements' errors in proportion.", "The states at the Fermi level are averaged over about 0.1 eV.", "A label such as Pd1 counts that element's sites, in the structure's order.", "The formation energy is relative to fcc Sr (ferromagnetic in r²SCAN, unlike the real metal; the moments lower that metal by about 8 meV per Sr atom), fcc Pd (ferromagnetic in r²SCAN, unlike the real metal; the moments lower that metal by about 10 meV per Pd atom), fcc Cu and rhombohedral Sb.", "Our list of phases has no other structure of this formula, so none was compared."], "values": {"formation_energy_eV_per_atom": -0.519, "energy_above_hull_meV_per_atom": 98, "cohesive_energy_eV_per_atom": 3.92, "band_gap_eV": 0.0, "states_at_fermi_level_per_eV_per_atom": 0.54, "unenhanced_sommerfeld_coefficient_mJ_per_K2_per_mol_of_atoms": 1.27, "density_g_per_cm3": 8.62, "volume_Å3_per_atom": 19.76, "magnetic_order": "none", "formation_energy_with_spin_orbit_eV_per_atom": -0.513, "band_gap_with_spin_orbit_eV": 0.0, "states_at_fermi_level_with_spin_orbit_per_eV_per_atom": 0.54, "dimensions_of_bonding": 3, "is_polar": false, "nearest_neighbours_Å": {"Pd–Cu": 2.49, "Pd–Sb": 2.62, "Sr–Pd": 3.32}, "neighbours": {"Sr": "6 Pd at 3.32 Å and 6 Sb at 3.63 Å", "Pd1": "3 Cu at 2.68 Å, 4 Sb (1 at 2.76 and 3 at 2.87 Å) and 6 Pd (3 at 2.98 and 3 at 3.11 Å)", "Pd2": "1 Cu at 2.49 Å, 3 Sb at 2.62 Å, 3 Pd at 3.11 Å and 3 Sr at 3.32 Å", "Cu": "8 Pd (2 at 2.49 and 6 at 2.68 Å) [cube]", "Sb": "7 Pd (3 at 2.62, 1 at 2.76 and 3 at 2.87 Å), 3 Cu at 3.27 Å and 3 Sr at 3.63 Å"}, "lowest_mixture_of_other_formulas": [{"formula": "SrPd3Sb2", "space_group": "C2/m", "share_of_atoms": 0.574, "formation_energy_eV_per_atom": -0.769, "structure_is_from": "Alexandria"}, {"formula": "Sr2Pd9Sb3", "space_group": "Cmcm", "share_of_atoms": 0.206, "formation_energy_eV_per_atom": -0.657, "structure_is_by_analogy": true}, {"formula": "PdCu3", "space_group": "P4/mmm", "share_of_atoms": 0.167, "formation_energy_eV_per_atom": -0.102, "structure_is_from": "the Materials Project"}, {"formula": "Pd8Sb3", "space_group": "R-3c", "share_of_atoms": 0.054, "formation_energy_eV_per_atom": -0.45, "structure_is_from": "the Materials Project"}], "energy_above_that_mixture_meV_per_atom": 98}, "structure": {"cell": {"a": 4.463, "c": 27.493}, "sites": [["Sr", "3a", 0, 0, 0], ["Pd", "6c", 0, 0, 0.1396], ["Pd", "6c", 0, 0, 0.4093], ["Cu", "3b", 0, 0, 0.5], ["Sb", "6c", 0, 0, 0.2401]], "relaxed_in": "r²SCAN", "before_relaxation": {"source": "a calculated one from the Alexandria database", "space_group": "R-3m", "cell": {"a": 4.514, "c": 27.489}, "sites": [["Sr", "3a", 0, 0, 0], ["Pd", "6c", 0, 0, 0.1389], ["Pd", "6c", 0, 0, 0.4076], ["Cu", "3b", 0, 0, 0.5], ["Sb", "6c", 0, 0, 0.2396]]}}, "notes_on_the_results": {"notes": ["No lower state came from starting with parallel or opposed spins."]}, "run_times": {"relaxation_and_ground_state": ["The learned potential PET-MAD, first guess at the structure, which DFT may not use (8 atoms): 16 s on 4 vCPUs (Intel Xeon).", "r²SCAN single point, 9 runs (8 atoms): from 15 s (50 k-points, spin-polarised) to 34 s (722 k-points) on 4 vCPUs (Intel Xeon), summing to 3.7 min.", "r²SCAN single point, 2 runs (16 atoms, 128 k-points, spin-polarised, light settings): 10 to 29 s each on 16 vCPUs (Intel Xeon).", "r²SCAN relaxation (8 atoms, 338 k-points, 5 steps): 11 s on 16 vCPUs (Intel Xeon).", "r²SCAN single point with band energies (8 atoms, 338 k-points, bands at 156 k-points): 10 s on 16 vCPUs (Intel Xeon).", "r²SCAN single point with density of states (8 atoms, 196 k-points, 1,568-point k-mesh for the density of states): 14 s on 16 vCPUs (Intel Xeon).", "r²SCAN+SOC single point with density of states (8 atoms, 196 k-points, 1,568-point k-mesh for the density of states): 52 s on 16 vCPUs (Intel Xeon).", "Together these used 49 vCPU-minutes."]}}